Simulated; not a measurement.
{"property": "binding energies and charge levels of a defect pair", "host": "wurtzite GaN", "formula": "GaN", "space_group": "P6_3mc", "defect": "P on a site of N next to Si on a site of Ga", "symbol": "P_N–Si_Ga", "method": "The defects' values and the gaps are calculated by DFT, and not measured. The main ones are the hybrid HSE06's, with r²SCAN's beside them where those were obtained. The program is the DFT code, a plane-wave PAW code, at 420 eV, with one mean-value k-point in each supercell. In every functional the cell is held at r²SCAN's lattice, and the host's sites and the distances between them are r²SCAN's. At each charge r²SCAN relaxed many starts in the small cell (sites, bonds made or broken, spins and random moves), and the best of those in the main cell. HSE06 then relaxed the best few at the charges that might be stable, with further starts where a carrier might settle on one atom. Charged cells have Kumagai and Oba's correction (Phys. Rev. B 89, 195205), by our own code, with the static permittivity. Band edges are the perfect crystal's in the same functional, a hybrid's from a coarse mesh plus r²SCAN's change to a fine one, and they aren't shifted to the measured gap. As a check of the size, r²SCAN's lowest structures were relaxed again in the large cell. There is no spin–orbit coupling, dispersion term or vibrational energy. Each run's spin is collinear and fixed. Open shells with no net spin were tried only on dangling bonds in a covalent crystal, or where some moments had turned over by themselves. Holes on separate anions were mostly tried only with parallel spins, so their net spin is undecided.", "known_error": "Against 60 measured levels of pairs, most of them in Si and none a deep one in an oxide, this method's HSE06 missed by 0.09 eV on average and by at most 0.42, so close levels or spins may be in the wrong order, and 14 of the 60 came out metastable or at or beyond a band's edge. Against 18 measured binding energies HSE06 missed by 0.21 eV on average and by at most 0.74, nearly always binding too strongly. Other functionals' values weren't checked against measurements. Levels in wide-gap oxides and nitrides are probably less sure, since they move with the share of exact exchange. The large cell moved about 95% of r²SCAN's levels and bindings by 0.09 eV or less, though it tends to move a layered host's further. Searching 61 defects again, with three times the random moves, found a lower state in HSE06 for 5 of them, by 0.2 to 0.5 eV, and at 7 of 183 stable charges.", "definitions": "The two parts are nearest neighbours of their kinds of site, and an interstitial lies beside its partner or on an atom beside it. A binding energy is the separate parts' energy less the pair's, so it's positive where they attract. At a fixed charge the parts share it in the cheapest way that their counted states allow, which may leave a hole (h⁺) or an electron (e⁻) to the crystal. At a given Fermi level each has its own stable charge, and electrons come and go at that level. A neutral defect is the lowest of its neutral state and its charged ones with their carriers given to the crystal, at the band's edge or self-trapped. Each charge has the lowest sites, shape and spin that were found for it, so a level may join states on unlike sites. Levels are thermodynamic. Stable charges, structures and unlabelled values are HSE06's. A level at or just beyond an edge is of a localised state, and may lie inside the real gap, above all where HSE06's is too narrow. Another functional's values are for the same charges, from its own valence band, and may lie outside its own gap. They're left out where no such state was obtained in it, or its lowest isn't counted. A state isn't counted if a carrier has over 30% of its weight spread on the far half of the atoms, so shallow, hydrogen-like levels are missing, and such a donor or acceptor shows as charged across the gap. Nor is one in which the host breaks down at an extreme charge, by joining its anions with more holes than the parts bring or by further atoms leaving their sites, though most that have a milder charge's shape do count, as do most pairs with v_O at +2. Such states weren't searched in full. A state's energy is its cell's less the perfect cell's, with its electrons exchanged at the valence band's top and no reservoir for its atoms. Its nearest atoms are in Å from its middle. An atom's moment is the spin in its share of the cell, which can be a neighbour's dangling bond's. A small v is a vacancy.", "notes_with_values_in_HSE06_unless_they_name_another_method": [], "band_gap_eV": {"HSE06": 3.2, "r2SCAN": 2.35}, "binding_energies": {"at_fixed_charge": [{"reaction": "P_N(0) + Si_Ga(+1) → P_N–Si_Ga(+1)", "binding_eV": {"HSE06": -0.04, "r2SCAN": -0.06, "r2SCAN_in_the_large_cell": -0.06}}], "by_fermi_level_in_HSE06": [{"fermi_level": "the valence band's top", "reaction": "P_N(+1) + Si_Ga(+1) + e⁻ → P_N–Si_Ga(+1)", "binding_eV": {"HSE06": -0.2}}, {"fermi_level": "mid-gap", "reaction": "P_N(0) + Si_Ga(+1) → P_N–Si_Ga(+1)", "binding_eV": {"HSE06": -0.04}}, {"fermi_level": "the conduction band's bottom", "reaction": "P_N(0) + Si_Ga(+1) → P_N–Si_Ga(+1)", "binding_eV": {"HSE06": -0.04}}], "between_neutral_defects_in_HSE06": {"binding_eV": {"HSE06": -0.04}, "with_their_carriers_in_the_crystal": ["P_N–Si_Ga(+1)", "Si_Ga(+1)"]}, "further_apart_in_r2SCAN": {"charge": 1, "about": "Some pairings beyond nearest neighbours, on the nearest pair's kinds of site, each relaxed once at its spin, with no search. A negative energy means that it's bound more strongly.", "pairings": [{"sites_apart_Å": 3.23, "energy_above_the_nearest_pair_eV": {"r2SCAN": 0.22}}, {"sites_apart_Å": 3.73, "energy_above_the_nearest_pair_eV": {"r2SCAN": 0.04}}, {"sites_apart_Å": 3.74, "energy_above_the_nearest_pair_eV": {"r2SCAN": -0.02}}, {"sites_apart_Å": 3.74, "energy_above_the_nearest_pair_eV": {"r2SCAN": 0.0}}, {"sites_apart_Å": 4.54, "energy_above_the_nearest_pair_eV": {"r2SCAN": -0.12}}, {"sites_apart_Å": 4.54, "energy_above_the_nearest_pair_eV": {"r2SCAN": -0.11}}]}}, "stable_charges_in_HSE06": [1], "charge_transition_levels": [], "parts_alone": {"P_N": {"stable_charges_in_HSE06": [1, 0], "charge_transition_levels": [{"transition": "(+1/0)", "above_valence_band_eV": {"HSE06": 0.16, "r2SCAN": -0.08, "r2SCAN_in_the_large_cell": -0.07}, "below_conduction_band_in_HSE06_eV": 3.04}]}, "Si_Ga": {"stable_charges_in_HSE06": [1], "charge_transition_levels": []}}, "states": [{"method": "HSE06", "charge": 3, "stable_for_fermi_levels_eV": null, "net_spin_μB": 0, "structure": "One P lies 0.56 Å from a 4-fold site of N, with 1 N at 1.86 Å, 1 Si at 2.19 Å and 3 Ga at 2.26 to 2.66 Å. One Si lies 0.35 Å from a 4-fold site of Ga, with 3 N at 1.75 to 1.76 Å and 1 P at 2.19 Å. Those two atoms are 2.19 Å apart. Of the host's other atoms, these have drawn apart: Ga–N from 1.95 to 3.11 Å.", "energy_eV": {"HSE06": 2774.65}, "of_which_Kumagai_Oba_correction_eV": 1.514}, {"method": "HSE06", "charge": 1, "stable_for_fermi_levels_eV": [0.0, 3.2], "net_spin_μB": 0, "structure": "One P lies on a 4-fold site of N, with 1 Si at 2.14 Å and 3 Ga at 2.23 to 2.24 Å. One Si lies on a 4-fold site of Ga, with 3 N at 1.77 Å and 1 P at 2.14 Å. Those two atoms are 2.14 Å apart.", "energy_eV": {"HSE06": 2773.785}, "of_which_Kumagai_Oba_correction_eV": 0.2, "nearest_atoms": ["P 0.00 1.01 -0.36", "Si 0.00 -1.01 0.36", "N 1.48 -1.71 -0.29", "N -1.48 -1.71 -0.29", "N 0.00 -0.86 2.13", "Ga -1.80 2.09 0.37", "Ga 1.80 2.09 0.37", "Ga 0.00 1.06 -2.60"]}], "search": {"charges_tried": [-1, 0, 1, 2, 3], "r2SCAN_relaxations_in_the_small_cell": 229, "r2SCAN_relaxations_in_the_main_cell": 14, "HSE06_relaxations": 4}, "host_crystal": {"lattice": "relaxed in r²SCAN", "primitive_cell_Å": ["3.1830 0.0000 0.0000", "-1.5915 2.7566 0.0000", "0.0000 0.0000 5.1833"], "atoms_Å": ["Ga 0.0000 1.8377 0.0001", "Ga 1.5915 0.9189 2.5917", "N 0.0000 1.8377 1.9530", "N 1.5915 0.9189 4.5447"], "static_permittivity_in_r2SCAN_xx_yy_zz": [9.6, 9.6, 10.6], "supercells": {"small": {"atoms": 72, "nearest_image_Å": 9.9}, "main": {"atoms": 156, "nearest_image_Å": 12.6, "matrix": [[3, -1, 1], [-2, -3, 2], [1, -2, -2]], "k_point": [0.23, 0.27, 0.25]}, "large": {"atoms": 312, "nearest_image_Å": 16.4}}}, "run_times": ["search of many r²SCAN relaxations, four at a time, in the small cell, 8 runs (72 atoms): 518 to 946 s each on 16 vCPUs (AMD EPYC).", "r²SCAN relaxation, in the main cell, 21 runs: 49 to 227 s each on 8 vCPUs (AMD EPYC).", "HSE06 band edges, in the primitive cell (4 atoms): 11 s on 32 vCPUs (AMD EPYC).", "r²SCAN band edges, in the primitive cell, 2 runs (4 atoms): 6 to 9 s each on 32 vCPUs (AMD EPYC).", "HSE06 relaxation, in the main cell, 5 runs: 6 to 8 s each on one H100.", "r²SCAN relaxation, in the large cell: 58 s on 32 vCPUs (AMD EPYC).", "r²SCAN relaxation, in the large cell: 6 s on one H100."]}